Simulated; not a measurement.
{"series": "Loss of NMe3 from MH2(NMe3) as a neutral molecule, in the gas", "what_changes": "the central atom, M", "about": "These values are gathered from the members' own records, and the series may have further members that aren't given here. A pair of members is compared in the methods that have both. The methods disagree on it if two put it in opposite orders, each by more than any stated margin, and it's otherwise too close to tell if one is within that margin. Signs are counted likewise. A percentage is null where the mean size is within the margin. Agreement between methods doesn't show that they're right.", "quantities": [{"quantity": "the reaction's enthalpy at 298 K, in kJ/mol", "methods_and_checks": ["Single points, in Gaussian bases, on PBE0-D3(BJ) structures, with shared vibrational and spin–orbit terms. CCSD(T) is in a triple-zeta basis, with MP2's correction to quadruple zeta. A member may never have been made. The check that follows covers only the members that are marked as within it. On 25 measured binding enthalpies of neutral ligands (mostly CO on transition metals, and amines and ethers on group 13), ωB97M-V is off by a mean of 13 kJ/mol (12%), and misses the marks that were set beforehand."], "members": [{"member": "SiH2(NMe3)", "ωB97M-V": 138.3, "PBE0-D3(BJ)": 147.3, "r²SCAN-D4": 148.1, "ωB97M(2)": 142.5, "CCSD(T)": 139.5}, {"member": "GeH2(NMe3)", "ωB97M-V": 115.1, "PBE0-D3(BJ)": 120.4, "r²SCAN-D4": 127.1, "ωB97M(2)": 122.6, "CCSD(T)": 121.2}, {"member": "SnH2(NMe3)", "ωB97M-V": 102.2, "PBE0-D3(BJ)": 102.9, "r²SCAN-D4": 108.0, "ωB97M(2)": 107.2, "CCSD(T)": 105.7}], "agreement": {"margin": 4.0, "all methods": {"on_each_member's_sign": {"agree": 3, "disagree": 0}, "on_each_pair's_order": {"agree": 3, "disagree": 0}}, "PBE0-D3(BJ) against ωB97M-V": {"on_each_member's_sign": {"agree": 3, "disagree": 0}, "on_each_pair's_order": {"agree": 3, "disagree": 0}, "mean_difference": 5.0, "mean_absolute_difference_as_percent_of_the_mean_size": 4.2, "mean_absolute_difference_in_changes_between_members_as_percent_of_their_mean_size": 23.0}, "r²SCAN-D4 against ωB97M-V": {"on_each_member's_sign": {"agree": 3, "disagree": 0}, "on_each_pair's_order": {"agree": 3, "disagree": 0}, "mean_difference": 9.2, "mean_absolute_difference_as_percent_of_the_mean_size": 7.8, "mean_absolute_difference_in_changes_between_members_as_percent_of_their_mean_size": 17.2}, "ωB97M(2) against ωB97M-V": {"on_each_member's_sign": {"agree": 3, "disagree": 0}, "on_each_pair's_order": {"agree": 3, "disagree": 0}, "mean_difference": 5.57, "mean_absolute_difference_as_percent_of_the_mean_size": 4.7, "mean_absolute_difference_in_changes_between_members_as_percent_of_their_mean_size": 9.1}, "CCSD(T) against ωB97M-V": {"on_each_member's_sign": {"agree": 3, "disagree": 0}, "on_each_pair's_order": {"agree": 3, "disagree": 0}, "mean_difference": 3.6, "mean_absolute_difference_as_percent_of_the_mean_size": 3.0, "mean_absolute_difference_in_changes_between_members_as_percent_of_their_mean_size": 13.6}}}, {"quantity": "the length of the bond that breaks, in Å", "methods_and_checks": ["Relaxed in PBE0-D3(BJ), in the DFT code. On 33 measured gas-phase bond lengths, PBE0-D3(BJ) is off by a mean of 0.009 Å (0.5%), and passes the marks that were set beforehand."], "members": [{"member": "SiH2(NMe3)", "PBE0-D3(BJ)": 2.022}, {"member": "GeH2(NMe3)", "PBE0-D3(BJ)": 2.159}, {"member": "SnH2(NMe3)", "PBE0-D3(BJ)": 2.379}]}]}